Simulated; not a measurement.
{"material": "Ni₃Sn with Fe on 4 of 18 Ni sites", "family": "alloyed compounds of solder joints and wire bonds", "design": {"compound": "Ni3Sn", "pad_additive": "Fe", "pad_percent": 20, "solder_additive": "none", "solder_percent": 50}, "formula": "Ni7Fe2Sn3", "started_from": "a measured structure of the plain compound (Lyubimtsev et al., Journal of Alloys and Compounds 340, 167, 2002; Crystallography Open Database 1534846)", "space_group_of_that_start": "P6_3/mmc", "method": "r²SCAN, at 0 K, with the cell and atoms relaxed and without spin–orbit coupling", "check_against_measurements": {"summary": "For plain compounds the change of volume passed its check against diffraction, where differences between two missed by 1.6 percentage points (root mean square, 106 crystals), or 2.1 for those of Fe and Co (19). So did an additive's effect on it in alloys without Fe or Co, missing by 0.8 in 10 series. The heat was compared with calorimetry on 52 crystals, and on 11 additions, whose effects it missed by 3.7 kJ for each mole of atoms, against a bar of 2.5, and the energy above rivals is unchecked.", "properties": {"change of volume": {"bar": "missed, with an error in an additive's effect of 1.01 percentage points in alloys with Fe or Co, the only ones that missed, against a bar of 1 and 1.7 for predicting no change", "least_change_taken_as_resolved": "2.2 percentage points"}, "heat of reaction": {"bar": "missed, with an error in a change of 11 kJ for each mole of atoms, against a bar of 8 and 27 for predicting no change", "least_change_taken_as_resolved": "11.1 kJ/mol of atoms"}}}, "warnings": "The compound is in the lowest of the ordered structures that were tried, which isn't always the one that is known, and it may form only when hot or under pressure. Most measured compounds of Cu, Ni, Fe and Co give out more heat than is calculated, so a positive heat needn't mean that one doesn't form. The rivals are the elements and a list of binary compounds, calculated in the same way, with no solid solutions or ternary compounds. Phonons aren't tested.", "volume_change_on_forming_from_the_solid_elements_percent": -13.42, "heat_of_formation_kJ_per_mole_of_atoms": -9.03, "energy_above_its_rivals_kJ_per_mole_of_atoms": 11.01, "rivals_lowest_mixture_by_shares_of_the_atoms": {"Ni3Fe": 0.083, "Ni3Sn2": 0.625, "NiFe": 0.292}, "largest_move_of_an_atom_on_relaxing_angstrom": 0.12, "largest_strain_of_the_cells_shape_percent": 1.0, "passes_the_test_of_stability": false, "test_of_stability": "On relaxing, no atom moves by over 0.6 Å and the cell's shape strains by at most 12%. The crystal also lies at most 5 kJ for each mole of atoms above its rivals, or, if the compound without additives already lies above its own rivals, at most 5 kJ more than that.", "volume_cubic_angstrom_per_atom": 12.975, "density_g_per_cm3": 9.371, "structure_before_relaxing": {"cell_angstrom": [[6.7235, 0.0, 0.0], [0.5864, 6.6979, 0.0], [0.5864, 0.5373, 6.6763]], "symbols": ["Fe", "Ni", "Fe", "Ni", "Ni", "Ni", "Sn", "Sn", "Ni", "Fe", "Ni", "Fe", "Ni", "Ni", "Sn", "Sn", "Ni", "Ni", "Ni", "Ni", "Ni", "Ni", "Sn", "Sn"], "fractional_positions": [[0.75587, 0.91667, 0.07747], [0.57747, 0.41667, 0.25587], [0.92253, 0.24413, 0.08333], [0.4108, 0.0892, 0.25], [0.58333, 0.74413, 0.42253], [0.75, 0.5892, 0.9108], [0.91667, 0.58333, 0.25], [0.41667, 0.75, 0.08333], [0.42253, 0.58333, 0.74413], [0.24413, 0.08333, 0.92253], [0.5892, 0.9108, 0.75], [0.07747, 0.75587, 0.91667], [0.25, 0.4108, 0.0892], [0.41667, 0.25587, 0.57747], [0.58333, 0.25, 0.91667], [0.08333, 0.41667, 0.75], [0.0892, 0.25, 0.4108], [0.9108, 0.75, 0.5892], [0.25587, 0.57747, 0.41667], [0.74413, 0.42253, 0.58333], [0.91667, 0.07747, 0.75587], [0.08333, 0.92253, 0.24413], [0.25, 0.91667, 0.58333], [0.75, 0.08333, 0.41667]]}, "structure_after_relaxing": {"cell_angstrom": [[6.7646, 0.0307, 0.0044], [0.6205, 6.8003, -0.0478], [0.5969, 0.5, 6.7689]], "symbols": ["Fe", "Ni", "Fe", "Ni", "Ni", "Ni", "Sn", "Sn", "Ni", "Fe", "Ni", "Fe", "Ni", "Ni", "Sn", "Sn", "Ni", "Ni", "Ni", "Ni", "Ni", "Ni", "Sn", "Sn"], "fractional_positions": [[0.76226, 0.92493, 0.06763], [0.58439, 0.40777, 0.25546], [0.93086, 0.23156, 0.08475], [0.41721, 0.08833, 0.23873], [0.5858, 0.74375, 0.4253], [0.75605, 0.58979, 0.91508], [0.91725, 0.58169, 0.26381], [0.42139, 0.73484, 0.09365], [0.41561, 0.59223, 0.74454], [0.23774, 0.07507, 0.93237], [0.58279, 0.91167, 0.76127], [0.06914, 0.76844, 0.91525], [0.24395, 0.41021, 0.08492], [0.4142, 0.25625, 0.5747], [0.57861, 0.26516, 0.90635], [0.08275, 0.41831, 0.73619], [0.09048, 0.24669, 0.40028], [0.90952, 0.75331, 0.59972], [0.26232, 0.57061, 0.41628], [0.73768, 0.42939, 0.58372], [0.9204, 0.08434, 0.7556], [0.0796, 0.91566, 0.2444], [0.25364, 0.91861, 0.56753], [0.74636, 0.08139, 0.43247]]}, "additives_sites": "One ordered arrangement, the lowest that the learned potential PET-MAD found on relaxing candidates. It also gave the starting volume.", "moments_from_a_parallel_start_bohr_magnetons": [2.87, 0.14, 2.87, 0.33, 0.14, 0.33, -0.02, -0.02, 0.14, 2.87, 0.33, 2.87, 0.33, 0.14, -0.02, -0.02, 0.22, 0.22, 0.04, 0.04, 0.4, 0.4, -0.02, -0.02], "unused_percentage": "Where the design's additive is \"none\", nothing is added, and the percentage beside it has no effect.", "run_times": ["search of arrangements with the learned potential PET-MAD (24 atoms): 59 s on 16 vCPUs (Intel Xeon).", "r²SCAN relaxation of the cell, 2 runs (24 atoms): 1,508 to 2,120 s each on 16 vCPUs (AMD EPYC).", "r²SCAN relaxation of the cell, 2 runs (24 atoms): 879 to 1,059 s each on 60 vCPUs (AMD EPYC)."]}